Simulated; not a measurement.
{"formula": "Ag5Au5Ga2", "space_group": "C2/m", "property": "plasma frequency and Fermi velocity", "method": {"name": "r²SCAN", "program": "The DFT code and BoltzTraP2 26.3.1", "known_error": "In our tests on 28 metals, its plasma frequencies missed the measured ones by 13% in the median and were mostly too high, most of all in the magnets Fe and FeSn, at 1.7 and 2.6 times the measured."}, "notes": ["BoltzTraP2 interpolated the bands from 5762 irreducible k-points. The sums over the Fermi surface are at 300 K, without spin–orbit coupling. The plasma frequency is Drude's, unscreened. All electrons are taken to have one mean free path λ, which isn't calculated. Correlations that make electrons heavier are left out."], "structure": {"cell": {"a": 13.792, "b": 4.579, "c": 8.059, "beta": 124.97}, "sites": [["Ag", "2a", 0, 0, 0], ["Ag", "4i", 0.0874, 0, 0.7515], ["Ag", "4i", 0.1783, 0, 0.4982], ["Au", "2d", 0, 0.5, 0.5], ["Au", "4i", 0.2561, 0, 0.2077], ["Au", "4i", 0.4318, 0, 0.7545], ["Ga", "4i", 0.3397, 0, 0.9675]], "relaxed_in": "r²SCAN", "starting_structure": "a calculated one from the Alexandria database"}, "values": {"plasma_frequency_eV": 6.63, "rms_fermi_velocity_1e5_m_per_s": 10.6, "resistivity_times_mean_free_path_1e-16_ohm_m2": 12.2, "lowest_plasma_frequency_eV": 5.95, "highest_plasma_frequency_eV": 6.98, "resistivity_times_mean_free_path_along_best_axis_1e-16_ohm_m2": 11.0, "resistivity_times_mean_free_path_along_worst_axis_1e-16_ohm_m2": 14.4}, "ground_state": {"method": "r²SCAN", "program": "dft", "energy_above_hull_meV_per_atom": 44, "magnetic_order": "none"}, "notes_on_the_results": {"notes": ["The plasma frequency is 6.98 eV along b, 6.91 at 22° from the normal to the ab plane and 5.95 at 2° from [10−1], with a root mean square of 6.63. On their own k-mesh, these sums have 0.26 states per eV and atom at the Fermi level.", "The resistivity times λ is 11.0 × 10⁻¹⁶ Ω m² along b, 11.7 at 22° from the normal to the ab plane and 14.4 at 2° from [10−1], with a harmonic mean of 12.2."]}, "run_times": {"this_property": ["r²SCAN single point with band energies, 18 runs (12 atoms, 240 k-points): from 12 s (bands at 94 k-points) to 49 s (bands at 720 k-points) on 16 vCPUs (AMD EPYC), summing to 8.9 min.", "BoltzTraP2, band interpolation and Boltzmann transport, 4 runs (12 atoms, 6 bands): from 11 s (94 irreducible k-points) to 34 s (2,046 irreducible k-points) on 4 vCPUs (AMD EPYC), summing to 72 s.", "BoltzTraP2, band interpolation and Boltzmann transport (12 atoms, 6 bands, 5,762 irreducible k-points): 95 s on 32 vCPUs (AMD EPYC).", "Together these used 3.3 vCPU-hours."]}}